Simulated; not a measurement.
{"formula": "Fe2VSn", "space_group": "Fm-3m", "property": "relaxed structure and ground state", "method": {"name": "revPBE", "program": "dft", "in_general": "The crystal is relaxed with density functional theory in a plane-wave PAW code, using revPBE, a GGA functional, with spin. DFT starts from a learned potential's guess (PET-MAD or PET-OMat) where that lies near the starting structure, and from the starting structure too where the guess goes far. A few collinear magnetic orders are tried wherever a moment survives, and the relaxation keeps the starting symmetry unless such an order lowers it. All this is at 0 K, for perfectly ordered crystals, without zero-point energy, spin–orbit coupling, a Hubbard U or long-range dispersion forces."}, "structure": {"cell": {"a": 6.061}, "sites": [["Fe", "8c", 0.25, 0.25, 0.25], ["V", "4a", 0, 0, 0], ["Sn", "4b", 0.5, 0.5, 0.5]], "relaxed_in": "revPBE", "starting_structure": "a measured one from the Crystallography Open Database", "before_relaxation": {"space_group": "Fm-3m", "cell": {"a": 5.959}, "sites": [["Fe", "8c", 0.25, 0.25, 0.25], ["V", "4a", 0, 0, 0], ["Sn", "4b", 0.5, 0.5, 0.5]]}}, "values": {"volume_Å3_per_atom": 13.91, "density_g_per_cm3": 8.39, "formation_energy_eV_per_atom": -0.007, "band_gap_eV": 0.0, "magnetic_order": "antiferromagnetic", "net_spin_moment_μB_per_formula_unit": 0.0, "largest_atomic_spin_moment_μB": 1.6}, "measured": ["Measured at an unlisted temperature: a = 5.959 Å (Buschow et al., Journal of Magnetism and Magnetic Materials 38, 1, 1983; COD 1523356). The relaxed volume is 5.2% larger."], "notes_on_the_results": {"notes": ["Relaxed Fe₂VSn: space group Fm-3m, 4 atoms in the primitive cell, 13.91 Å³ per atom, 8.39 g/cm³", "Neighbours: Fe has 4 V at 2.62 Å, 4 Sn at 2.62 Å and 6 Fe at 3.03 Å. V has 8 Fe at 2.62 Å and 6 Sn at 3.03 Å. Sn has 8 Fe at 2.62 Å and 6 V at 3.03 Å.", "Formation energy: −0.007 eV per atom, from ferromagnetic bcc Fe (space group Im-3m), bcc V (space group Im-3m) and grey Sn (space group Fd-3m).", "Magnetism: antiferromagnetic, with no net moment. Spins are opposed in 1/3 of the Fe–Fe pairs at 3.03 Å and in 2/3 at 4.29 Å. The spins form alternating (100) layers, 3.0 Å apart. The moments within atomic spheres, whose radii are about 0.4 of each atom's shortest bond and so grow with it, are Fe ±1.60 μB.", "This is the lowest state found from 14 collinear starts. On the structure relaxed from parallel spins, rougher runs with fewer k-points give the states these energies in meV per Fe, by the share of pairs that are opposed: this order (1/3 of Fe–Fe at 3.01 Å), −79; half of Fe–Fe at 3.01 Å, −35; 2/3 of Fe–Fe at 3.01 Å (1.2 μB on Fe), −10.2; Fe opposed to V (all of Fe–V at 2.61 Å and none of Fe–Fe at 3.01 Å) (0.8 μB on Fe and 0.5 μB on V), 0. With each relaxed and with the full k-points, this state lies 97 meV per Fe below the state that parallel spins led to. Some spins of a parallel start turned over by themselves, so there is no relaxed parallel state to compare with. The list leaves out further states, from −5.0 up.", "This order strains the crystal by up to 2.7%, which is averaged out in the structure above.", "Band gap (revPBE): none, so it is a metal. The density of states at the Fermi level, averaged over about 0.1 eV, is 0.51 per eV per atom."]}, "run_times": {"this_calculation": ["revPBE single point, 16 runs: from 4 s (4 atoms, 8×8×8 k-mesh, light settings) to 13 s (8 atoms, 768 k-points, spin-polarised) on 4 vCPUs, summing to 2.1 min.", "revPBE relaxation, 6 runs (spin-polarised): from 6 s (4 atoms, 9×9×9 k-mesh, 5 steps) to 24 s (8 atoms, 360 k-points, 6 steps) on 4 vCPUs, summing to 80 s.", "revPBE single point, 3 runs (4 atoms, 8×8×8 k-mesh, spin-polarised, light settings): 5 to 14 s each on 4 vCPUs, summing to 26 s.", "revPBE single point with band energies (8 atoms, 768 k-points, bands at 193 k-points, spin-polarised): 11 s on 16 vCPUs (Intel Xeon).", "Together these used 18 vCPU-minutes."]}}